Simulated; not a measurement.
{"material": "perovskite CaGeO₃, stress-free", "wanted": "its permittivity, soft modes and gap, as a capacitor's dielectric", "series": ["perovskite CaMO₃, stress-free: M changes", "perovskite AGeO₃, stress-free: A changes"], "method": "Plane-wave PAW DFT in VASP 6.6.1 (a patched build, r10), at 0 K and without spin, in a neutral periodic cell, Ca₄Ge₄O₁₂. It has a cutoff of 600 eV, mostly the GW potentials, a correction for Pulay stress, and 16 k-points, moved a quarter of a step off Γ. The learned potential PET-MAD searched for distortions from 34 shaken starts, and PBEsol relaxed its lowest minimum. Each functional relaxed the atoms and the lattice itself, and went on downhill wherever a vibration at Γ was unstable, alone or with a strain, whose stiffness was taken from the learned potential. So only distortions with this cell's period were tried. Force constants are by central differences: along all 57 directions in PBEsol, and along the soft and polar ones (8 in r²SCAN+rVV10 and 7 in the LDA) in the others, with PBEsol's between the rest. Optical permittivities and Born charges are by perturbation theory, which VASP doesn't have for meta-GGAs. So each permittivity that is labelled r²SCAN+rVV10 has that functional's structure and forces, but PBEsol's optical part and Born charges on that structure. For fields of 1 MV/cm, the atoms are relaxed at fixed strain under the field's forces on their zero-field Born charges, with the symmetry that the field leaves. Gaps are on a finer mesh through Γ. A hybrid's is for the r²SCAN+rVV10 structure, as PBEsol's gap there plus the hybrid's change from it on a coarse mesh. The dielectric-dependent hybrid is PBE0 with its share of exact exchange set to 1 over PBEsol's mean optical permittivity there. In r²SCAN+rVV10 the force on an atom of Ge has a numerical ripple as it crosses the real-space grid. That was measured by sliding the whole crystal rigidly, at one k-point, and taken off the force constants, though some of it remains in the structure and in the values in a field. ", "definitions": "Permittivities are relative and at fixed strain, for one domain with classical ions at 0 K, and have no part from moving walls, hopping defects or carriers. a, b and c are the conventional axes of the ideal perovskite structure, as this cell deforms them. Where it shears them, values along a, b and c are along the three perpendicular directions that lie nearest to them. A mean is a third of the trace. A numerical range is for every force constant being 0.1 eV/Å² stiffer or softer, and a permittivity is given as over a value where a direction that carries a dipole is too flat to resolve. The permittivity between two fields is the change in electric displacement over the change in field, each applied to the relaxed cell. An axis's soft mode is the lowest transverse vibration that gives at least a tenth of the ions' permittivity along it, or else the one that gives most. Where several give about a tenth, a slight change in the forces can change which that is. A negative frequency is an imaginary one. A polar distortion is one that allows a polarisation which the ions on their ideal sites wouldn't, and may be only a dopant's off-centring. Shifts are from the nearest ideal sites, less the anions' mean shift. Their polarisation has no part from the electrons, and includes that of the atoms that move around a dopant or vacancy, which isn't ferroelectricity. Space groups hold within 0.012 Å, and coordinations are Hoppe's effective ones. A cell's framework is the bonds of the cations on Ge's sites, up to 1.3 times each one's mean length. The cell counts as its phase while it keeps most of the ideal framework's bonds, gains few others, and keeps roughly its shape, so it may be tilted, distorted, or rebuilt around a dopant.", "known_errors": ["Against measurements, where the first method is judged by marks that were set beforehand. In these checks alone, a cell with any polar distortion counts as having a 1/ε of 0, since none of the measured crystals is ferroelectric.", "1/ε of zirconates, hafnates, scandates and like perovskites at room temperature, in r²SCAN+rVV10, PBEsol and the LDA: 22 values are off by a mean 10%, 13% and 11%, or with signs −2.5%, −8% and −2.3% (mark 20%). That passes.", "1/ε between undoped oxides or their axes, in r²SCAN+rVV10, PBEsol and the LDA: 20 changes are off by 23%, 24% and 26% of their mean size (mark 50%); the sign is right in 20, 20 and 20 of 20 (mark 80%). That passes. Scored again afterwards, with each polar cell's own permittivity: 20 changes are off by 24%, 26% and 26% of their mean size; the sign is right in 20, 19 and 20 of 20.", "The permittivity in a field has no check against measurements for such oxides.", "Undoped oxides' soft modes at room temperature, in r²SCAN+rVV10, PBEsol and the LDA: 11 values are off by a mean 17%, 27% and 15%, or with signs −14%, −27% and −9% (mark 15%). That misses.", "Undoped oxides' lattice constants at room temperature, in r²SCAN+rVV10, PBEsol and the LDA: 12 values are off by a mean 0.2%, 0.3% and 1.2%, or with signs −0.2%, −0.3% and −1.2% (mark 0.5%). That passes.", "Undoped oxides' optical permittivity, which for the first method is PBEsol's on its structure, in r²SCAN+rVV10, PBEsol and the LDA: 7 values are off by a mean 15%, 16% and 15%, or with signs 15%, 16% and 15% (mark 10%). That misses.", "Undoped oxides' gaps, mostly optical ones, in HSE06, the dielectric-dependent hybrid, r²SCAN+rVV10, PBEsol and the LDA: 18 values are off by a mean 8%, 6%, 29%, 42% and 40%, or with signs −2.6%, 3.0%, −29%, −42% and −40% (mark 10%); 11 changes are off by 38%, 20%, 38%, 48% and 43% of their mean size (mark 50%); the sign is right in 10, 11, 10, 9 and 10 of 11 (mark 80%). That passes.", "A ferroelectric cell's permittivity is that of one frozen domain. So a dopant or strain that makes it more polar can lower it here, and yet raise it at room temperature, by bringing the Curie point nearer. No such permittivity has a check against measurements.", "A finer k-mesh moved a soft mode's force constant by up to 0.1 eV/Å² in rutile, anatase and SrTiO₃, which is about 3% of a permittivity of 100, and 30% of one of 1,000. Equivalent axes can differ by as much. Four cases were repeated whole on finer meshes, which moved their gaps by under 1%.", "In the first 63 repeats in Quantum ESPRESSO, with other potentials, PBEsol's 1/ε differed by a median 3%. Soft crystals differed more: KTaO₃'s permittivity was about 330 here and 2,500 there, and BaO's 109 and 75.", "The learned potential slightly favours polar forms. Of the first 135 cells that were searched again from another seed, two ended lower, by 1 and 4 meV per formula unit. "], "static_permittivity_along_a_b_c": {"r²SCAN+rVV10": [17.7, 17.7, 17.8], "PBEsol": [19.3, 19.3, 20.0], "LDA": [17.4, 17.4, 17.9]}, "mean_static_permittivity": {"r²SCAN+rVV10": 17.7, "PBEsol": 19.5, "LDA": 17.6}, "principal_static_permittivities": {"r²SCAN+rVV10": [16.8, 17.8, 18.6], "PBEsol": [18.5, 20.0, 20.1], "LDA": [16.8, 17.9, 18.0]}, "optical_permittivity_along_a_b_c": {"PBEsol on the r²SCAN+rVV10 structure": [4.49, 4.49, 4.46], "PBEsol": [4.55, 4.55, 4.51], "LDA": [4.42, 4.42, 4.38]}, "along c (the most polarisable axis in PBEsol)": {"static_permittivity's_numerical_range": {"r²SCAN+rVV10": [17.6, 18.0], "PBEsol": [19.7, 20.3], "LDA": [17.7, 18.1]}, "permittivity_between_fields_of_±1_MV_per_cm": {"r²SCAN+rVV10": 17.8, "PBEsol": 20.0, "LDA": 17.9}, "polarisation_gained_in_each_field_uC_per_cm2": {"r²SCAN+rVV10": [1.49, 1.49], "PBEsol": [1.68, 1.68], "LDA": [1.49, 1.49]}, "energy_stored_in_each_field_J_per_cm3": {"r²SCAN+rVV10": [0.75, 0.75], "PBEsol": [0.84, 0.84], "LDA": [0.75, 0.75]}}, "soft_mode_along_a_b_c_per_cm": {"r²SCAN+rVV10": [291, 291, 225], "PBEsol": [252, 252, 210], "LDA": [282, 282, 222]}, "its_share_of_the_ions'_permittivity": {"r²SCAN+rVV10": [0.25, 0.25, 0.25], "PBEsol": [0.11, 0.11, 0.29], "LDA": [0.25, 0.25, 0.27]}, "the_cell's_lowest_and_highest_optical_vibration_per_cm": {"PBEsol": [142, 748]}, "gap_eV": {"r²SCAN+rVV10": 2.92, "PBEsol": 2.36, "LDA": 2.66, "HSE06": 3.99, "dielectric-dependent hybrid": 4.48}, "dielectric-dependent_hybrid's_share_of_exact_exchange": 0.223, "space_group": {"r²SCAN+rVV10": "Pnma", "PBEsol": "Pnma", "LDA": "Pnma"}, "a_b_c_A": {"r²SCAN+rVV10": [3.723, 3.723, 3.719], "PBEsol": [3.734, 3.734, 3.725], "LDA": [3.696, 3.696, 3.687]}, "angles_deg": {"r²SCAN+rVV10": [90.0, 90.0, 90.3], "PBEsol": [90.0, 90.0, 90.5], "LDA": [90.0, 90.0, 90.5]}, "volume_per_formula_unit_A3": {"r²SCAN+rVV10": 51.55, "PBEsol": 51.94, "LDA": 50.36}, "mean_polar_shift_of_Ge_along_a_b_c_A": {"r²SCAN+rVV10": [0.0, 0.0, 0.0], "PBEsol": [0.0, 0.0, 0.0], "LDA": [0.0, 0.0, 0.0]}, "mean_angle_at_the_anions_that_join_octahedra_deg": {"r²SCAN+rVV10": 157.1, "PBEsol": 155.5, "LDA": 155.3}, "what_explains_them_in_r²SCAN+rVV10": {"by_element": {"Ca": {"mean_bond_A": 2.45, "shortest_bond_A": 2.315, "coordination": 8.2, "largest_shift_A": 0.19, "mean_PBEsol_born_charge_along_a_b_c_e": [2.51, 2.51, 2.47]}, "Ge": {"mean_bond_A": 1.899, "shortest_bond_A": 1.896, "coordination": 6.0, "largest_shift_A": 0.0, "mean_PBEsol_born_charge_along_a_b_c_e": [4.34, 4.34, 4.35]}, "O": {"largest_shift_A": 0.38, "mean_PBEsol_born_charge_along_a_b_c_e": [-2.28, -2.28, -2.28]}}, "framework's_bonds": {"ideal": 24, "lost": 0, "new": 0}, "valence_edge": {"over_the_mean_potential_at_the_oxygen_cores_eV": 122.11, "elements'_shares": {"O": 0.95}}, "conduction_edge": {"over_the_mean_potential_at_the_oxygen_cores_eV": 125.04, "elements'_shares": {"Ge": 0.5, "O": 0.48}}}, "second_code": {"method": "PBEsol in Quantum ESPRESSO 7.5, with PseudoDojo's norm-conserving potentials at 100 Ry, on VASP's PBEsol structure and k-points. It has its own optical permittivity, Born charges and forces, with the ions free only along VASP's responses to fields. A negative inverse means that this structure is unstable there.", "1000_over_each_principal_static_permittivity": {"VASP": [49.7, 50.0, 53.9], "Quantum ESPRESSO": [49.0, 49.2, 53.0]}, "mean_optical_permittivity": {"VASP": 4.53, "Quantum ESPRESSO": 4.58}, "its_pressure_less_VASP's_GPa": -0.2}, "wholly_in_r²SCAN+rVV10": {"method": "The same structure and force constants, with r²SCAN+rVV10's own optical permittivity and Born charges, from finite fields on a k-mesh of their own. In tests in PBEsol, such meshes made the optical permittivity 2 to 3% too low.", "static_permittivity_along_a_b_c": [17.1, 17.1, 17.2], "optical_permittivity_along_a_b_c": [4.05, 4.05, 4.03]}, "r²SCAN+rVV10_structure": {"cell_A": [[3.714, 3.714, 0.0], [3.732, -3.732, 0.0], [0.0, 0.0, -7.438]], "fractional_positions": {"Ca": "0.9928 0.9641 0.5000; 0.0072 0.0359 0.0000; 0.5072 0.4641 0.5000; 0.4928 0.5359 0.0000", "Ge": "0.0000 0.5000 0.7500; 0.0000 0.5000 0.2500; 0.5000 0.0000 0.7500; 0.5000 0.0000 0.2500", "O": "0.0689 0.5120 0.5000; 0.9311 0.4880 0.0000; 0.2873 0.2864 0.7858; 0.4311 0.0120 0.5000; 0.2873 0.2864 0.2142; 0.5689 0.9880 0.0000; 0.2127 0.7864 0.7858; 0.2127 0.7864 0.2142; 0.7873 0.2136 0.7142; 0.7127 0.7136 0.7142; 0.7873 0.2136 0.2858; 0.7127 0.7136 0.2858"}}, "run_times": ["a search with the learned potential PET-MAD, 4 runs (10 to 20 atoms): 28 to 166 s each on 16 vCPUs (AMD EPYC, Intel Xeon).", "PBEsol permittivity and Born charges by perturbation theory in Quantum ESPRESSO (20 atoms): 908 s on 16 vCPUs (AMD EPYC).", "PBEsol forces on displaced atoms in Quantum ESPRESSO, 3 runs (20 atoms): 190 to 219 s each on 16 vCPUs (AMD EPYC, Intel Xeon)."]}